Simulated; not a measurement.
{"title": "Selective deposition: a molecule's loss from a full layer of SiMe₃(NMe₂) [(dimethylamino)trimethylsilane] on bare RuO₂(110), by heat", "notation": "A star marks what is bound to the surface. Where an atom or a bond is called the face's, it may be the layer's.", "scope": "Only a few sorts of loss were searched, and “the by-product” is whatever leaves the layer. The molecule's going back as it came isn't among them. What a scission leaves on the metal wasn't followed further.", "series": [{"series": "Selective deposition: a molecule's loss from a layer of SiMe₃(NMe₂) [(dimethylamino)trimethylsilane] on each surface, by heat", "what_changes": "the surface"}, {"series": "Selective deposition: a molecule's loss from a layer of each inhibitor on bare RuO₂(110), by heat", "what_changes": "the inhibitor"}], "method": {"slab": "The slab was cut from the bulk crystal, with 3 trilayers. The lowest is held at the bulk's places. It carries a layer of SiC₃H₉ and C₂H₆N from SiMe₃(NMe₂), held by Si–O bonds (SiMe₃(NMe₂) → SiC₃H₉* + C₂H₆N*), with 2 in the cell, or 1.7 per nm². Learned potentials proposed that packing, and it's full by our own criterion. For each sort of loss up to three molecules were tried, from the half that the potential finds better held (or the nearest pairs, for a disulfide), and the easiest is given. A weaker one may go sooner, and the last ones later. For this record DFT relaxed all but the 36 held atoms of the slab's 152 (Ru₃₆Si₂C₁₀H₃₀N₂O₇₂), in a periodic cell of 11.25 by 11.25 Å at 112° (1.18 nm²) that is 27.5 Å high.", "dft": "Plane-wave PAW DFT, with a cutoff of 540 eV (around which the plane waves fade out), a 2×2 mesh of k-points shifted from Γ by 0.5 and 0.5 of a step, Gaussian smearing of 0.2 eV and a dipole correction. Structures were converged on r²SCAN+rVV10's own forces, to 0.03 eV/Å unless a doubt says otherwise, by our optimiser, in which a learned potential only chooses the next point. Each energy is then a single point with a search for lower electronic states, magnetic ones included. That search keeps the slab's magnetic order.", "search_for_reactions": "The sorts of reaction were chosen by rule, from the molecule's groups and the face's sites. Each was searched with the potential PET-MAD (PET-MAD-S 1.6, learned from r²SCAN without spin), with D3(BJ) added, from many conformers at a few sites of each kind, by climbing from half-made bonds and by driving them. DFT followed the likeliest paths of the likeliest sorts, going by their tops and by how firmly their products are held. A product is its own path's, and a lower one may lie at another site. A saddle has a negative curvature in DFT, and was followed down on both sides. No barrier was searched for between the layer and a path's own start. A lower path, or another reaction altogether, may exist.", "states": "All of these are r²SCAN+rVV10's, unless a key names another method. An atom's number is its place in the cell, and a bonded neighbour is any atom within about 1.3 times the sum of the covalent radii, which at a saddle can be a mere contact. Energies count from the surface before the step, with any arriving gas far away. An imaginary wavenumber is from DFT's curvature along a direction that the optimiser's model gave, so its size is a lower limit. Atoms' moments are Hirshfeld's. The dipole is the whole cell's, and is positive where its positive end is on top. Positions are those of the molecule and the atoms that hold it, with the vacuum along +z."}, "known_errors": ["This method's transition states missed our check against measurements: r²SCAN+rVV10 put 18 of 19, mostly of small molecules on silicon and metals, lower against the gas than experiments do, and was off by 0.38 eV on average (76% of their mean size, or 3.7 decades in a rate at 250 °C), and rev-vdW-DF2 by 0.30 eV (59%). A second check judged r²SCAN+rVV10's mean errors by pass marks that we fixed beforehand. Its measurements are mostly of small molecules, and its desorptions mostly of weakly bound ones, near 200 K. The 55 free-energy barriers to desorption from metals were 22% off, mostly too high, which passes, but is no better than guessing one value for all (rev-vdW-DF2 was 30% off, mostly too low, and misses). Without Au and Ag r²SCAN+rVV10's error is 32%, which would miss. The 31 on bare oxides and graphite were 18% off, which passes (rev-vdW-DF2 was 29% off, and misses). The 20 prefactors of desorption were 1.5 decades off, mostly too high, which only just passes, but is no better than guessing one value for all. The 16 free-energy barriers to a first reaction on metals were 26% off, mostly too low, which misses (rev-vdW-DF2 was 26% off, mostly too low, and misses). The 14 free-energy barriers to a layer's decomposition on metals were 51% off, mostly too high, which misses, and is no better than guessing one value for all (rev-vdW-DF2 was 50% off, and misses). The worst was four times too high, in a perfect layer that left its fragments no free site, and 3 more layers gave no value. The 10 chances that a precursor reacts at a collision were 4.2 decades off, too high in 8, which misses, and is no better than guessing one value for all (rev-vdW-DF2 was 4.0 decades off, too high in 8, and misses). About half of those references are our estimates from the dose that saturates a face, whereas the calculation is for its best site. The 12 chances that H₂ or CH₄ reacts at a collision with a metal were 1.6 decades off, too high in 12, which passes (rev-vdW-DF2 was 1.0 decades off, too high in 10, and passes). The 43 full layers' densities were 27% off, which misses. On metals the outcome was right for 42 of 43 molecules that react on heating, and 18 of 27 that leave whole, which misses. Another 5 of its slowest cases hadn't ended. No rate was checked for a precursor of Mo, Ru or Hf, on a native oxide, or for any precursor on a layer.", "Outside the rates, energies are electronic ones, extrapolated to no smearing, with no zero-point, thermal or entropy terms and no spin–orbit coupling. They hold for this slab and coverage, and the slab's size wasn't varied for this case.", "The layer is one small, perfect patch, and its neighbours' rearranging adds noise to every energy. A molecule beside a gap, a step or an earlier loss may go much sooner. One that has made further bonds to the face or to its neighbours, which this layer leaves out, may go much later.", "These are calculated steps on ideal slabs, and no forecast of whether or where a film grows, even where the methods agree. A rule that we built on such steps called 22 of 50 published cases of selective deposition rightly (44%), where always saying “no selectivity” gets 25."], "doubts": ["Only the scission of one of each molecule's Si–C bonds was searched. Its other bonds may part far sooner.", "Some of these results are doubtful; see the notes after them."], "reactions": [{"sort": "Si–C scission, with which other bonds in the layer change too", "equation": "SiC₃H₉* + C₂H₆N* → SiC₂H₇* + C₂H₅N* + CH₃*", "reacting_bonds": {"where_the_path's_search_began": "with the C brought to a Ru atom bonded to five O, for the first molecule that was tried", "bonds_to_break": ["Si109–C118"], "pairs_that_the_search_drew_together": ["C118–Ru84"]}, "outcome": "One saddle was found on the path.", "doubts": ["Some of these results are doubtful; see the notes after them."], "values": [{"quantity": "energy of the highest saddle, from the surface before it", "eV": {"r²SCAN+rVV10": 2.26, "optB88-vdW": 2.04, "rev-vdW-DF2": 2.02, "RPBE": 2.3}}, {"quantity": "reaction energy with all the products on the surface, from the surface before it", "eV": {"r²SCAN+rVV10": 1.04, "optB88-vdW": 0.91, "rev-vdW-DF2": 0.92, "RPBE": 1.38}}], "notes": ["In optB88-vdW the atoms' moments differ much from r²SCAN+rVV10's in the surface before the step, the saddle and the path's end.", "In rev-vdW-DF2 the atoms' moments differ much from r²SCAN+rVV10's in the surface before the step, the saddle and the path's end.", "In RPBE the atoms' moments differ much from r²SCAN+rVV10's in the surface before the step, the saddle and the path's end."], "states": [{"state": "the path's start", "is": "a minimum", "energy_eV": 0.0, "lengths_Å": {"Si109–C118": 1.86, "C118–Ru84": 3.95}}, {"state": "the saddle", "is": "a saddle", "energy_eV": 2.26, "lengths_Å": {"Si109–C118": 3.47, "C118–Ru84": 2.1}, "imaginary_wavenumber_per_cm": 112, "bonded_neighbours_Å": {"Ru84": "O98 1.95, O96 1.97, O97 1.99, O95 2.00, O72 2.03, C118 2.10", "Si109": "O108 1.58, C110 1.83, C114 1.83", "C118": "H120 1.09, H119 1.09, H121 1.09, Ru84 2.10"}, "bader_charges_e": {"Ru84": 1.73, "Si109": 2.84, "C118": -0.22}, "moments_muB": {"cell": 10.08, "Ru84": -1.14, "Si109": -0.04, "C118": -0.02}, "work_function_eV": 3.5, "dipole_e_Å": 1.5}, {"state": "the path's end", "is": "a minimum", "energy_eV": 1.04, "lengths_Å": {"Si109–C118": 4.13, "C118–Ru84": 2.09}, "bonded_neighbours_Å": {"Ru84": "O98 1.95, O96 1.97, O97 1.99, O95 2.00, O72 2.04, C118 2.09", "Si109": "H149 1.57, O108 1.63, C114 1.85, C110 1.85", "C118": "H120 1.09, H119 1.09, H121 1.09, Ru84 2.09"}, "bader_charges_e": {"Ru84": 1.73, "Si109": 3.0, "C118": -0.21}, "moments_muB": {"cell": 9.64, "Ru84": -1.2, "Si109": 0.0, "C118": -0.02}, "work_function_eV": 3.89, "dipole_e_Å": 1.24, "other_bonds_since_the_reactants": "Ru80–H149 and Si109–H149 formed, and C144–H149 parted"}], "positions_Å": {"the saddle": "O72 2.73 9.58 11.58; Ru84 2.76 9.62 13.61; O95 2.14 11.52 13.49; O96 4.73 9.73 13.64; O97 0.78 9.47 13.64; O98 3.33 7.75 13.68; O108 4.57 12.27 14.94; Si109 4.86 12.62 16.45; C110 5.96 11.51 17.41; C114 3.69 13.72 17.32; C118 2.71 10.01 15.68; H119 3.72 9.97 16.08; H120 2.09 9.26 16.15; H121 2.27 11.00 15.83", "the path's end": "O72 2.73 9.57 11.57; Ru84 2.75 9.60 13.62; O95 2.14 11.50 13.49; O96 4.72 9.73 13.65; O97 0.77 9.44 13.64; O98 3.32 7.74 13.68; O108 4.58 12.31 14.90; Si109 5.20 13.25 16.09; C110 6.37 12.29 17.15; C114 3.85 13.96 17.14; C118 2.69 10.00 15.67; H119 3.70 10.05 16.07; H120 2.11 9.22 16.14; H121 2.20 10.97 15.81; H149 6.00 14.43 15.44"}, "notes_on_the_results": {"doubts": ["Its top has no imaginary vibration among the atoms that were moved, so it's very flat, or needs more of the face to move.", "By the path's end, Si109–H149 formed, and C144–H149 parted too. The energies include that.", "At the saddle none of the step's own bonds is clearly forming or breaking: each is either well beyond a bond's length or little changed by the unstable mode, in which Si109 moves most. So it's either a very loose saddle or that of another motion on the way, such as a group's turning. Values that rest on it are this path's, and a better path may lie lower."]}}], "rates": {"about": "Rates are by transition-state theory, from each named method's energies on r²SCAN+rVV10's structures, with a value for each temperature. The spread is the range of the methods' logarithms. rev-vdW-DF2 and optB88-vdW are close kin, so their agreement shows little. Gases are ideal, with their translation, rigid rotation, symmetry number and spin. Estimated vibrations come from a rule of ours, which turns a gas's rigid motions into soft vibrations and is fitted to calculated ones, so their prefactors are only typical ones. On 919 calculated states, most of them outside that fit, it misses the free energy's thermal part by 12% on average (about 13-fold in a rate at 280 °C), and by far more with bulky ligands, so it's shifted to match a like calculated state where there is one. “At once” marks a constant over kT/h, about 10¹³ s⁻¹, where this theory fails and no spread is given. A reaction's rate is how fast an unreacted site is converted for good, if that were its only reaction. A product can fall back until its by-product leaves, or until a further step uses it up, which is assumed to take a second. Only the time that a site spends unreacted is counted, so a rate can exceed that step's. Tunnelling, other conformers and a weakly bound molecule's free gliding are left out, so the spread isn't the whole error. These are single steps on an ideal face, and not rates of growth.", "celsius": [150, 250, 350, 450], "reactions": [{"equation": "SiC₃H₉* + C₂H₆N* → SiC₂H₇* + C₂H₅N* + CH₃*", "note": "By r²SCAN+rVV10 at 250 °C its product mostly falls back, so its rate rests on the assumed further step, and would be higher if that is quicker, as when its parts move apart on the metal or one of them desorbs.", "vibrations": "estimated", "over_its_transition_state": {"log10_prefactor_per_second_at_250_C": 13.5, "arrhenius_activation_energy_eV_at_250_C": {"r²SCAN+rVV10": 2.3, "rev-vdW-DF2": 2.06, "optB88-vdW": 2.09}, "log10_rate_constant_per_second": {"r²SCAN+rVV10": [-14.0, -8.7, -5.2, -2.6], "rev-vdW-DF2": [-11.1, -6.4, -3.2, -0.9], "optB88-vdW": [-11.4, -6.6, -3.4, -1.1], "spread": [2.9, 2.3, 2.0, 1.7]}}, "log10_reverse_rate_constant_per_second": {"r²SCAN+rVV10": [-1.6, 1.3, 3.3, 4.7], "rev-vdW-DF2": [-0.1, 2.5, 4.3, 5.6], "optB88-vdW": [-0.6, 2.1, 3.9, 5.3], "spread": [1.5, 1.2, 1.0, 0.9]}, "log10_rate_of_first_reaching_its_product_per_site_per_second": {"r²SCAN+rVV10": [-14.0, -8.7, -5.2, -2.6], "rev-vdW-DF2": [-11.1, -6.4, -3.2, -0.9], "optB88-vdW": [-11.4, -6.6, -3.4, -1.1], "spread": [2.9, 2.3, 2.0, 1.7]}, "log10_rate_per_site_per_second": {"r²SCAN+rVV10": [-14.0, -10.1, -8.4, -7.3], "rev-vdW-DF2": [-11.4, -8.9, -7.5, -6.4], "optB88-vdW": [-11.5, -8.7, -7.3, -6.3], "spread": [2.6, 1.4, 1.1, 1.0]}}]}, "notes_on_the_results": {"doubts": ["This slab's lowest state is magnetic in r²SCAN+rVV10, and more weakly so in RPBE, which wasn't checked against a measurement.", "In SiC₃H₉* + C₂H₆N* → SiC₂H₇* + C₂H₅N* + CH₃* nothing was followed to the gas. Its products lie where the path ended, which may be far above their lowest places. So the molecule may decompose nearly as fast as it crosses that top."]}, "run_times": ["r²SCAN+rVV10 relaxation, with the learned potential PET-MAD choosing the steps (152 atoms): 748 s on 16 vCPUs (AMD EPYC).", "r²SCAN+rVV10 single point, with a search for lower electronic states, 4 runs (152 atoms): 549 to 1,470 s each on 16 vCPUs (AMD EPYC, Intel Xeon).", "search for the step's paths with the learned potential PET-MAD and D3(BJ) (152 atoms): 3,767 s on 32 vCPUs (AMD EPYC 9755).", "r²SCAN+rVV10 search for saddles and their ends in the DFT code, with the learned potential PET-MAD choosing the steps (152 atoms): 13,086 s on 16 vCPUs (Intel Xeon).", "rev-vdW-DF2 single point, with a search for lower electronic states (152 atoms): 1,042 s on 16 vCPUs (Intel Xeon).", "optB88-vdW single point, with a search for lower electronic states (152 atoms): 333 s on 16 vCPUs (AMD EPYC).", "RPBE single point, with a search for lower electronic states (152 atoms): 350 s on 16 vCPUs (AMD EPYC).", "rev-vdW-DF2 single points on 2 structures in the DFT code, with a search for lower electronic states (152 atoms): 1,152 s on 16 vCPUs (AMD EPYC).", "optB88-vdW single points on 2 structures in the DFT code, with a search for lower electronic states (152 atoms): 1,951 s on 16 vCPUs (Intel Xeon).", "RPBE single points on 2 structures in the DFT code, with a search for lower electronic states (152 atoms): 862 s on 16 vCPUs (AMD EPYC).", "r²SCAN+rVV10 force constants by finite differences in the DFT code, 4 runs (152 atoms): 1,857 to 3,845 s each on 16 vCPUs (AMD EPYC, Intel Xeon)."]}